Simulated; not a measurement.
{"series": "Ions by the loss of Me from MMe3(StBu), in the gas", "what_changes": "the central atom, M", "about": "These values are gathered from the members' own records, and the series may have further members that aren't given here. A pair of members is compared in the methods that have both. The methods disagree on it if two put it in opposite orders, each by more than any stated margin, and it's otherwise too close to tell if one is within that margin. Signs are counted likewise. A percentage is null where the mean size is within the margin. Agreement between methods doesn't show that they're right.", "quantities": [{"quantity": "the threshold at 0 K of dissociative attachment, with the electron on what is lost, in eV", "methods_and_checks": ["A threshold is the least energy that an electron has to bring for the parts at rest, with no barrier or resonance calculated, and a negative one means that the step gives out energy. Single points in PySCF, in a triple-zeta basis with diffuse functions (quadruple zeta for CCSD(T)), on ωB97X-D3(BJ) structures, with a shared spin–orbit shift and, unless the value is vertical, zero-point energy. A member may never have been made. Each ion has the lowest form that any start reached. Other isomers weren't searched for, and may lie lower. Thresholds of attachment aren't checked against measurements."], "members": [{"member": "e⁻ + SiMe3(StBu) → SiMe2(StBu) + CH3⁻", "ωB97M-V": 3.85, "PBE0-D3(BJ)": 3.72, "r²SCAN-D4": 3.6, "B2GP-PLYP-D3(BJ)": 3.76, "CCSD(T)": 3.76}, {"member": "e⁻ + GeMe3(StBu) → GeMe2(StBu) + CH3⁻", "ωB97M-V": 3.25, "PBE0-D3(BJ)": 3.26, "r²SCAN-D4": 3.13, "B2GP-PLYP-D3(BJ)": 3.3}], "agreement": {"margin": 0.05, "all methods": {"on_each_member's_sign": {"agree": 2, "disagree": 0}, "on_each_pair's_order": {"agree": 1, "disagree": 0}}, "PBE0-D3(BJ) against ωB97M-V": {"on_each_member's_sign": {"agree": 2, "disagree": 0}, "on_each_pair's_order": {"agree": 1, "disagree": 0}, "mean_difference": -0.06, "mean_absolute_difference_as_percent_of_the_mean_size": 2.0, "mean_absolute_difference_in_changes_between_members_as_percent_of_their_mean_size": 23.3}, "r²SCAN-D4 against ωB97M-V": {"on_each_member's_sign": {"agree": 2, "disagree": 0}, "on_each_pair's_order": {"agree": 1, "disagree": 0}, "mean_difference": -0.185, "mean_absolute_difference_as_percent_of_the_mean_size": 5.2, "mean_absolute_difference_in_changes_between_members_as_percent_of_their_mean_size": 21.7}, "B2GP-PLYP-D3(BJ) against ωB97M-V": {"on_each_member's_sign": {"agree": 2, "disagree": 0}, "on_each_pair's_order": {"agree": 1, "disagree": 0}, "mean_difference": -0.02, "mean_absolute_difference_as_percent_of_the_mean_size": 2.0, "mean_absolute_difference_in_changes_between_members_as_percent_of_their_mean_size": 23.3}}}, {"quantity": "the threshold at 0 K of dissociative ionisation, in eV", "methods_and_checks": ["A threshold is the least energy that an electron has to bring for the parts at rest, with no barrier or resonance calculated, and a negative one means that the step gives out energy. Single points in PySCF, in a triple-zeta basis with diffuse functions (quadruple zeta for CCSD(T)), on ωB97X-D3(BJ) structures, with a shared spin–orbit shift and, unless the value is vertical, zero-point energy. A member may never have been made. Each ion has the lowest form that any start reached. Other isomers weren't searched for, and may lie lower. The check that follows covers only the members that are marked as within it. On 16 measured thresholds of dissociative ionisation (of halomethanes, three hydrides and three carbonyls), ωB97M-V is off by a mean of 0.25 eV (2.1%), which passes the limit of 3% that was set beforehand, as do its trends."], "members": [{"member": "e⁻ + SiMe3(StBu) → SiMe2(StBu)⁺ + CH3 + 2 e⁻", "ωB97M-V": 9.63, "PBE0-D3(BJ)": 9.52, "r²SCAN-D4": 9.38, "B2GP-PLYP-D3(BJ)": 9.51, "CCSD(T)": 9.69}, {"member": "e⁻ + GeMe3(StBu) → GeMe2(StBu)⁺ + CH3 + 2 e⁻", "ωB97M-V": 9.29, "PBE0-D3(BJ)": 9.16, "r²SCAN-D4": 9.03, "B2GP-PLYP-D3(BJ)": 9.19}], "agreement": {"margin": 0.05, "all methods": {"on_each_member's_sign": {"agree": 2, "disagree": 0}, "on_each_pair's_order": {"agree": 1, "disagree": 0}}, "PBE0-D3(BJ) against ωB97M-V": {"on_each_member's_sign": {"agree": 2, "disagree": 0}, "on_each_pair's_order": {"agree": 1, "disagree": 0}, "mean_difference": -0.12, "mean_absolute_difference_as_percent_of_the_mean_size": 1.3, "mean_absolute_difference_in_changes_between_members_as_percent_of_their_mean_size": 5.9}, "r²SCAN-D4 against ωB97M-V": {"on_each_member's_sign": {"agree": 2, "disagree": 0}, "on_each_pair's_order": {"agree": 1, "disagree": 0}, "mean_difference": -0.255, "mean_absolute_difference_as_percent_of_the_mean_size": 2.7, "mean_absolute_difference_in_changes_between_members_as_percent_of_their_mean_size": 2.9}, "B2GP-PLYP-D3(BJ) against ωB97M-V": {"on_each_member's_sign": {"agree": 2, "disagree": 0}, "on_each_pair's_order": {"agree": 1, "disagree": 0}, "mean_difference": -0.11, "mean_absolute_difference_as_percent_of_the_mean_size": 1.2, "mean_absolute_difference_in_changes_between_members_as_percent_of_their_mean_size": 5.9}}}, {"quantity": "the threshold at 0 K of dissociative attachment, with the electron on what remains, in eV", "methods_and_checks": ["A threshold is the least energy that an electron has to bring for the parts at rest, with no barrier or resonance calculated, and a negative one means that the step gives out energy. Single points in PySCF, in a triple-zeta basis with diffuse functions (quadruple zeta for CCSD(T)), on ωB97X-D3(BJ) structures, with a shared spin–orbit shift and, unless the value is vertical, zero-point energy. A member may never have been made. Each ion has the lowest form that any start reached. Other isomers weren't searched for, and may lie lower. Thresholds of attachment aren't checked against measurements."], "members": [{"member": "e⁻ + SiMe3(StBu) → SiMe2(StBu)⁻ + CH3", "ωB97M-V": 2.41, "PBE0-D3(BJ)": 2.38, "r²SCAN-D4": 2.25, "B2GP-PLYP-D3(BJ)": 2.39, "CCSD(T)": 2.35}, {"member": "e⁻ + GeMe3(StBu) → GeMe2(StBu)⁻ + CH3", "ωB97M-V": 1.47, "PBE0-D3(BJ)": 1.49, "r²SCAN-D4": 1.29, "B2GP-PLYP-D3(BJ)": 1.49}], "agreement": {"margin": 0.05, "all methods": {"on_each_member's_sign": {"agree": 2, "disagree": 0}, "on_each_pair's_order": {"agree": 1, "disagree": 0}}, "PBE0-D3(BJ) against ωB97M-V": {"on_each_member's_sign": {"agree": 2, "disagree": 0}, "on_each_pair's_order": {"agree": 1, "disagree": 0}, "mean_difference": -0.005, "mean_absolute_difference_as_percent_of_the_mean_size": 1.3, "mean_absolute_difference_in_changes_between_members_as_percent_of_their_mean_size": 5.3}, "r²SCAN-D4 against ωB97M-V": {"on_each_member's_sign": {"agree": 2, "disagree": 0}, "on_each_pair's_order": {"agree": 1, "disagree": 0}, "mean_difference": -0.17, "mean_absolute_difference_as_percent_of_the_mean_size": 8.8, "mean_absolute_difference_in_changes_between_members_as_percent_of_their_mean_size": 2.1}, "B2GP-PLYP-D3(BJ) against ωB97M-V": {"on_each_member's_sign": {"agree": 2, "disagree": 0}, "on_each_pair's_order": {"agree": 1, "disagree": 0}, "mean_difference": 0.0, "mean_absolute_difference_as_percent_of_the_mean_size": 1.0, "mean_absolute_difference_in_changes_between_members_as_percent_of_their_mean_size": 4.3}}}]}